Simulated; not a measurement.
{"formula": "Ba2LuUO6", "space_group": "Fm-3m", "property": "orbital make-up of the electronic states", "method": {"name": "r²SCAN+U (U = 1 eV on uranium), with Löwdin's projections of the states", "program": "dft", "known_error": "We haven't tested it with a U on an f shell, and without a U another choice of orbitals often changes a share by 10 to 60% of itself, and typically moves a centre by 0.1 eV, or by 0.3 for an early metal's d and 0.7 for a metal's p."}, "notes": ["The DFT code projects the states on free atoms' orbitals, made orthogonal by Löwdin's method, and our own script averages over energy, so counts and shares are approximate.", "A shell's centre is the mean energy of the middle 80% of its filled states, over all its element's atoms, and its marks are the means around their 10% and 90% points. Its count includes its share of the bonds, so a formally empty shell has one too.", "What a shell has below the lowest energy that is counted, as in the 2s bands of N, O and F, is left out, so its count can be short.", "Energies are from the valence-band top, and states are counted down to −12 eV, or −17 for Ba 5p. A shell may have gaps between its marks, so its centre is a mean and needn't be a level. Weight in a distant band can pull a mark far out, and the centre too.", "The U lowers the filled states of the shell that it acts on and raises the empty ones, so these figures depend on its size.", "In reality the 5f states of U are much changed by spin–orbit coupling and by correlation, which are left out, so their figures are only a rough guide.", "The shares of the highest filled and the lowest empty state are means over any states that are degenerate with them. Those within 0.3 eV can differ, since a flatter band nearby can outweigh that state.", "The rest of the states lies in shells that aren't named, such as most elements' outer s, or in no orbital, as between the atoms. Most metals' empty p shells aren't projected on, so their neighbours' counts and shares take in part of that weight.", "The empty d shell of Ba is projected on for the shares, and not for the counts.", "The d shells of Ba, Lu and U are wide enough to take in part of the neighbours' states, so their weight in the filled states can be too high.", "r²SCAN puts Lu's filled 4f levels too high, so their centre is too shallow.", "These states are calculated without spin–orbit coupling, which would split Ba 5p and Lu 4f.", "The remaining notes are on the crystal's structure and ground state.", "The ground state's moments on uranium are the spins alone, without the orbital moments that spin–orbit coupling brings. The real moments on uranium, and their order, may be quite different, or they may vanish.", "In our tests on UO₂, CeO₂ and CeF₃, the gap in r²SCAN+U was about 1 to 3 eV too narrow (against the measured gaps in Chen and Kaltsoyannis, J. Phys. Chem. C 126, 11426, 2022; Lukens et al., Chemical Science, 2023; and Itoh et al., Journal of Luminescence, 2009).", "With spin–orbit coupling a gap in r²SCAN+U is usually too narrow, so it needn't be nearer the real one than the gap without.", "r²SCAN+U can choose the wrong magnetic order, or give one to a crystal that really has none."], "caution": "The crystal's structure or ground state is in some doubt; see the notes after the results.", "values": {"filled_shells": {"Ba 5p": {"electrons_per_atom": 5.9, "centre_eV": -12.55, "lower_mark_eV": -12.7, "upper_mark_eV": -12.3}, "Lu 5d": {"electrons_per_atom": 1.2, "centre_eV": -3.61, "lower_mark_eV": -4.6, "upper_mark_eV": -2.5}, "Lu 4f": {"electrons_per_atom": 14.0, "centre_eV": -2.52, "lower_mark_eV": -3.1, "upper_mark_eV": -1.9}, "U 6d": {"electrons_per_atom": 1.7, "centre_eV": -4.03, "lower_mark_eV": -4.6, "upper_mark_eV": -3.1}, "U 5f": {"electrons_per_atom": 2.6, "centre_eV": -1.68, "lower_mark_eV": -3.4, "upper_mark_eV": 0.0}, "O 2p": {"electrons_per_atom": 4.9, "centre_eV": -3.0, "lower_mark_eV": -4.4, "upper_mark_eV": -1.6}}, "shares_within_0.3_eV_of_the_valence_band_top_percent": {"U 5f": 99, "Ba 5d": 1}, "shares_within_0.3_eV_of_the_conduction_band_bottom_percent": {"U 5f": 86, "O 2p": 6, "Lu 5d": 3, "Ba 5d": 3, "the rest": 2}, "shares_of_the_highest_filled_state_percent": {"U 5f": 99, "Ba 5d": 1}, "shares_of_the_lowest_empty_state_percent": {"U 5f": 85, "Lu 5d": 7, "Ba 5d": 5, "O 2p": 3, "the rest": 1}}, "structure": {"cell": {"a": 8.672}, "sites": [["Ba", "8c", 0.25, 0.25, 0.25], ["Lu", "4a", 0, 0, 0], ["U", "4b", 0.5, 0.5, 0.5], ["O", "24e", 0.2526, 0, 0]], "relaxed_in": "r²SCAN+U (U = 1 eV on uranium)", "starting_structure": "a calculated one from the Materials Project"}, "ground_state": {"method": "r²SCAN+U", "program": "dft", "energy_above_hull_meV_per_atom": 16, "magnetic_order": "antiferromagnetic"}, "notes_on_the_results": {"notes": ["The highest energy at which Ba 5p holds most of the states is −12.38 eV, and the next band begins 7.30 eV above that.", "The remaining notes are on the crystal's structure and ground state.", "The crystal lies 16 meV per atom above another structure of this formula, one from our own calculations in space group P2_1/c.", "The electrons with a U may settle in several states, and this is the lowest that a search found in this cell."]}, "run_times": {"this_property": ["r²SCAN+U single point with density of states, 2 runs (20 atoms, 5×5×5 k-mesh, 11×11×11 k-mesh for the density of states, spin-polarised): 2.7 to 2.9 min each on 16 vCPUs (Intel Xeon).", "Of these, the runs added for the analysis of the shells (methods run: r²SCAN+U) used 46 vCPU-minutes.", "Of these, the runs added for the analysis of the band edges (methods run: r²SCAN+U) used 43 vCPU-minutes.", "A calculation may also rest on runs that weren't added for it."]}}